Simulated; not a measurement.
{"kind": "a ferroelectric domain wall in a random alloy", "material": "Hf₀.₅₀₀Zr₀.₅₀₀O₂", "phase": "the polar orthorhombic phase (Pca2₁), with its long axis a, its polar and spacer layers of oxygen stacked along b, and its polar axis c. Its non-polar parent is taken as the cubic fluorite", "condition": "on its own relaxed lattice", "wall": "180° wall on (010), with the tetragonal pattern kept and the polar layers in register", "domains": "B is A under the operation (−a,b,−c) about a cation's site of the cubic fluorite. The tetragonal pattern is the oxygen columns' alternating shift along a.", "route": "As the wall moves, each oxygen stays within its own tetrahedron of cations.", "method": "Plane-wave PAW DFT at 0 K, with no applied field and no zero-point energy, in the DFT code, whose builds are named with the runs below. The main method is r²SCAN+rVV10, on whose forces the structures were relaxed. The periodic cell has 216 sites and two walls, and is 45 Å long. It holds one random arrangement (number 2), with the guests spread evenly over the planes, and its lattice is the single domain's, relaxed in the host's shape. The wall's energy is the mean of four walls, from two cells in which the domains have changed places, so that the alloy's local preference for either domain cancels. One wall was then put at four places, 5.0 Å apart, which climbing elastic bands join. The learned potential PET-MAD proposed starts and steps. It relaxed 6 shaken copies of each single domain, 11 of each place of the wall and several starting paths for each band, and DFT tried the lowest. A copy of a single domain in which a row had reversed wasn't counted, though in a rich alloy one can be lower. The values in r²SCAN, PBEsol, LDA and HSE06 are single points on the main method's structures, stretched as each one's lattice of the pure host is, which tend to agree better than separate relaxations would. At this wall the LDA can favour the form halfway through a step, where it usually has no point. So its barriers, which count from a band's ends, can lie far under its highest climbs, as they did by 21 to 69% in three alloys that are rich in Zr. In a rich alloy the pure host's stretch leaves the other methods under stress. The DFT code's energies are on a shifted 2×2×1 k-mesh, at a cutoff of 540 eV (510 in HSE06). Its search for lower electronic states was on for each of those points, which were closed shells, without spin. No mean is given in the LDA.", "numerical_checks": "One arrangement in a small cell is only a sample. Along one series of AlScN the wall's energy strayed from a smooth trend by up to about 20%. Barriers hold only for the cell that is named, since in AlN eight lone defects' effects on one changed by 100% of their mean size, on average, in a cell of twice the area.", "series": ["The 180° wall on (010), with the tetragonal pattern kept and the polar layers in register, moving so that each oxygen stays within its own tetrahedron of cations, in HfO₂ alloyed with Zr, in arrangement 2, changing the share of its Hf that is replaced", "The 180° wall on (010), with the tetragonal pattern kept and the polar layers in register, moving so that each oxygen stays within its own tetrahedron of cations, in HfO₂ with about 50% of its Hf replaced, in arrangement 2, changing the guests"], "lab_check": "No measured wall energy, barrier or binding energy was found for HfO₂ or ZrO₂, so these values are unchecked. Of the first twelve 180° walls calculated in Hf₀.₅Zr₀.₅O₂, the main method's lowest is the one that is locally Pbca, which is the one that has been imaged (PMC8814215). That is a weak test, since earlier calculations agree. A preprint's line scans find more La at two of HfO₂'s walls than in the domains (arXiv:2603.15041), and our mark, set beforehand, was that La paired with a vacancy binds by over 0.05 eV at more than half of the walls. It does so at four of the six that were calculated, one of them by only 0.07 eV, and the other two give no binding, since the vacancy hops. That too is weak, as it tests only a sign, and our rule for telling a hop was settled after those runs.", "wall_energy_mJ_per_m2": {"r²SCAN+rVV10": 378, "r²SCAN": 345, "PBEsol": 355, "LDA": 401, "HSE06": 330}, "mean_barrier_of_the_three_steps_in_both_directions_mJ_per_m2": {"r²SCAN+rVV10": 37, "r²SCAN": 41, "PBEsol": 35, "HSE06": 41}, "agreement": "The methods agree on the sign of the wall's energy, and span 18% of the largest value. The methods agree on the sign of the mean barrier to one step of the wall, and span 15% of the largest value.", "frame": "The wall lies in the xy plane, with the domain A above it and B below, and a step moves it upwards, so that B grows. From the non-polar parent, A's cations are shifted against its anions towards +x, and B's towards −x, and at a 90° wall both towards +z as well. A row is a line of atoms along x.", "steps": [{"band": 1, "cations_beside_the_oxygens_that_move": {"Zr": 4, "Hf": 4}, "barrier_upwards_and_downwards_eV": {"r²SCAN+rVV10": [0.133, 0.124], "r²SCAN": [0.147, 0.138], "PBEsol": [0.125, 0.118], "LDA": [0.084, 0.077], "HSE06": [0.141, 0.136]}}, {"band": 2, "cations_beside_the_oxygens_that_move": {"Hf": 4, "Zr": 4}, "barrier_upwards_and_downwards_eV": {"r²SCAN+rVV10": [0.114, 0.125], "r²SCAN": [0.129, 0.14], "PBEsol": [0.109, 0.117], "LDA": [0.066, 0.075], "HSE06": [0.131, 0.138]}}, {"band": 3, "cations_beside_the_oxygens_that_move": {"Zr": 4, "Hf": 4}, "barrier_upwards_and_downwards_eV": {"r²SCAN+rVV10": [0.107, 0.134], "r²SCAN": [0.123, 0.147], "PBEsol": [0.103, 0.124], "LDA": [0.06, 0.087], "HSE06": [0.127, 0.141]}}], "in_r²SCAN+rVV10": {"lattice_Å": {"a": 5.25, "b": 5.04, "c": 5.063}, "shift_between_the_domains_as_a_share_of_the_pure_host's": 0.996, "wall's_area_in_the_cell_Å2": 53.2, "pure_host's_wall_energy_mJ_per_m2": 420, "bonds_and_charges": {"about": "An ion's neighbours are the counter-ions within 1.27 times the mean of its three shortest bonds.", "in_a_single_domain": {"O": {"least_and_most_Bader_charge": [-1.37, -1.34]}, "Hf": {"ions_by_number_of_neighbours": {"7": 36}, "shortest_mean_longest_bond_Å": [2.023, 2.145, 2.243], "least_and_most_Bader_charge": [2.73, 2.73]}, "Zr": {"ions_by_number_of_neighbours": {"7": 36}, "shortest_mean_longest_bond_Å": [2.029, 2.158, 2.258], "least_and_most_Bader_charge": [2.69, 2.69]}}, "within_2.9_Å_of_the_walls": {"O": {"least_and_most_Bader_charge": [-1.38, -1.32]}, "Hf": {"ions_by_number_of_neighbours": {"7": 9}, "shortest_mean_longest_bond_Å": [2.016, 2.162, 2.427], "least_and_most_Bader_charge": [2.73, 2.74]}, "Zr": {"ions_by_number_of_neighbours": {"7": 7}, "shortest_mean_longest_bond_Å": [2.022, 2.176, 2.437], "least_and_most_Bader_charge": [2.69, 2.7]}}}}, "gap_on_the_k-mesh,_which_misses_Γ,_in_a_single_domain_and_with_the_walls_eV": {"r²SCAN+rVV10": [4.74, 4.58], "HSE06": [5.85, 5.69]}, "structure_in_r²SCAN+rVV10": {"about": "The atoms within 2.9 Å of the plane where the domains were joined, in Å.", "cell": [[5.063, 5.25, 0.0], [-5.063, 5.25, 0.0], [0.028, 0.017, 45.538]], "atoms": ["O 1.684 1.829 -2.813", "O -0.819 6.019 -2.814", "O 1.758 4.500 -2.272", "O 4.314 3.356 -2.258", "O 1.714 7.103 -2.829", "O -0.847 0.755 -2.827", "O -3.275 4.495 -2.239", "O -0.765 3.348 -2.245", "Zr 0.066 -0.080 -1.220", "Zr 2.597 2.703 -1.226", "Hf 0.069 5.148 -1.219", "Hf -2.481 2.701 -1.205", "O 1.251 1.157 0.011", "O -1.268 6.718 0.000", "O 1.258 3.699 0.003", "O 3.784 4.187 0.000", "O 1.270 6.387 -0.031", "O -1.283 1.490 0.030", "O -3.807 3.687 0.013", "O -1.276 4.173 -0.001", "Hf -0.080 2.727 1.229", "Zr -2.602 5.179 1.226", "Zr -0.093 7.959 1.238", "Hf 2.460 5.176 1.216", "O 0.828 1.876 2.821", "O -1.702 6.066 2.820", "O 0.737 4.543 2.236", "O 3.261 3.398 2.270", "O 0.833 7.129 2.832", "O -1.729 0.793 2.823", "O -4.319 4.528 2.260", "O -1.765 3.389 2.284"]}, "run_times": ["r²SCAN+rVV10 relaxation of the unit cell, with starts or steps proposed by the learned potential PET-MAD, and its Berry phases (12 atoms): 73 s on 8 vCPUs (AMD EPYC).", "r²SCAN+rVV10 relaxations and elastic bands of a clean wall in the DFT code, with starts or steps proposed by the learned potential PET-MAD (108 atoms): 2,751 s on 8 vCPUs (AMD EPYC).", "r²SCAN+rVV10 single points, with a search for lower electronic states (108 atoms): 905 s on 8 vCPUs (AMD EPYC).", "r²SCAN+rVV10 relaxations of the alloy's two single domains, in the DFT code, with starts or steps proposed by the learned potential PET-MAD (216 atoms): 443 s on 16 vCPUs (AMD EPYC).", "r²SCAN+rVV10 relaxations of the alloy with the wall at one place, in the DFT code, with starts or steps proposed by the learned potential PET-MAD, 5 runs (216 atoms): 338 to 978 s each on 16 vCPUs (AMD EPYC, Intel Xeon).", "r²SCAN+rVV10 elastic bands of one step of the wall, in the DFT code, with starts or steps proposed by the learned potential PET-MAD, 3 runs (216 atoms): 1,456 to 4,895 s each on 16 vCPUs (AMD EPYC, Intel Xeon).", "r²SCAN+rVV10 single points, with a search for lower electronic states (216 atoms): 2,475 s on 16 vCPUs (AMD EPYC).", "r²SCAN relaxation of the unit cell, with starts or steps proposed by the learned potential PET-MAD, and its Berry phases (12 atoms): 61 s on 8 vCPUs (AMD EPYC).", "r²SCAN single points, with a search for lower electronic states (216 atoms): 3,064 s on 16 vCPUs (AMD EPYC).", "PBEsol relaxation of the unit cell, with starts or steps proposed by the learned potential PET-MAD, and its Berry phases (12 atoms): 63 s on 8 vCPUs (AMD EPYC).", "PBEsol single points, with a search for lower electronic states (216 atoms): 652 s on 16 vCPUs (AMD EPYC).", "LDA relaxation of the unit cell, with starts or steps proposed by the learned potential PET-MAD, and its Berry phases (12 atoms): 55 s on 8 vCPUs (AMD EPYC).", "LDA single points, with a search for lower electronic states (216 atoms): 648 s on 16 vCPUs (AMD EPYC).", "HSE06 relaxation of the unit cell, with starts or steps proposed by the learned potential PET-MAD (12 atoms): 63 s on 8 vCPUs (AMD EPYC).", "HSE06 single points, with a search for lower electronic states (216 atoms): 301 s on one H100."]}